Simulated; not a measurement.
{"formula": "Li(NH3)At", "space_group": "P2_1", "property": "one free layer's structure and bands, and the energy to peel it off the crystal", "method": {"name": "r²SCAN+rVV10, with HSE06 for the gap that is marked so", "program": "dft", "known_error": "In our tests its exfoliation energies lay within the wide scatter of measurements for three crystals and 35% under the one measurement for a fourth, the gaps of 11 monolayers were on average a fifth narrower than tunnelling spectra give on a substrate (which itself narrows them), and the ionisation energies of three dichalcogenides were within 0.15 eV of the usual values on a substrate, so that with the narrow gaps their affinities came out 0.4 to 0.6 eV too large, while wide-gap BN's ionisation energy was 1.5 eV too small. Those tests were all without HSE06."}, "notes": ["The layers touch through hydrogen atoms and may be held by hydrogen bonds, which hold none of the crystals in our tests.", "The layer's other figures leave out spin–orbit coupling.", "The shortest contact between the crystal's layers is H–H.", "The layer was relaxed with about 14 Å of vacuum between its images, keeping its symmetry, and wasn't tested for distortions or unstable vibrations. Its cell is converged to about 0.3% by its stress, with any steps made between relaxations in fixed cells.", "The space group and the ground state are the bulk crystal's, as are the sizes of the errors in the later notes, though their warnings about the method hold for the layer too.", "The remaining notes are on the crystal's structure and ground state.", "Nearly all the compounds of At from which the hull is built are copies of like elements' compounds, so a missing competing phase is likelier than usual.", "Spin–orbit coupling, left out unless a result names it, is strong in At. In our r²SCAN tests it raised four astatides' formation energies by 0.2 eV per At atom, lowered KAtF₄'s by as much, and narrowed the astatides' gaps by up to 0.9 eV.", "The gap in r²SCAN+rVV10 is typically 20 to 30% too narrow, by our tests.", "With spin–orbit coupling a gap in r²SCAN+rVV10 is usually too narrow, so it needn't be nearer the real one than the gap without."], "caution": "Some of these results are doubtful; see the notes after them.", "values": {"exfoliation_energy_meV_per_Å2": 15.3, "exfoliation_energy_meV_per_atom": 36, "layer_band_gap_eV": 3.99, "layer_gap_is_direct": true, "layer_valence_top_at": "Γ", "layer_conduction_bottom_at": "Γ", "layer_band_gap_hse06_eV": 4.28, "layer_band_gap_with_spin_orbit_eV": 3.21, "layer_ionisation_energy_eV": 5.22, "layer_electron_affinity_eV": 1.23, "layer_magnetic_order": "none", "layer_thickness_between_outermost_nuclei_Å": 6.92, "layer_strain_when_freed_percent": {"least": -2.9, "greatest": 2.4}, "layer_spacing_in_the_crystal_Å": 7.24, "shortest_contact_between_layers_Å": 2.9}, "structure": {"free_layer": {"layer_group_in_its_standard_setting": "pm2_1n", "cell": {"a": 4.775, "b": 5.832, "gamma": 90.0}, "columns": ["element", "x", "y", "height_Å"], "atoms": [["Li", 0.0, 0.1122, -1.066], ["Li", 0.5, 0.6122, 1.066], ["N", 0.0, 0.8788, -2.531], ["N", 0.5, 0.3788, 2.531], ["H", 0.0, 0.9483, -3.461], ["H", 0.1691, 0.7728, -2.477], ["H", 0.8309, 0.7728, -2.477], ["H", 0.3309, 0.2728, 2.477], ["H", 0.6691, 0.2728, 2.477], ["H", 0.5, 0.4482, 3.461], ["At", 0.5, 0.384, -1.481], ["At", 0.0, 0.884, 1.481]], "relaxed_in": "r²SCAN+rVV10"}, "bulk_crystal": {"cell": {"a": 4.663, "b": 6.009, "c": 7.603, "beta": 107.68}, "sites": [["Li", "2a", 0.1721, 0, 0.345], ["N", "2a", 0.0728, 0.7693, 0.1469], ["H", "2a", 0.1113, 0.615, 0.2045], ["H", "2a", 0.146, 0.2698, 0.9336], ["H", "2a", 0.1969, 0.7784, 0.0576], ["At", "2a", 0.35, 0.7818, 0.6996]], "relaxed_in": "r²SCAN+rVV10", "starting_structure": "a guess, made by putting other elements into another crystal's structure, with its cell estimated from like compounds, by learned potentials and a fit to DFT's volumes"}}, "ground_state": {"method": "r²SCAN+rVV10", "program": "dft", "energy_above_hull_meV_per_atom": 0, "magnetic_order": "none"}, "notes_on_the_results": {"notes": ["The layer changes its shape when it's freed, with atoms moving by up to 0.9 Å.", "Where the edges lie is less sure than the gap, since other valleys may come close.", "In HSE06, by the DFT code, at the same positions and without spin–orbit coupling, the layer's gap is 4.28 eV, direct or nearly so. The crystal's gap in HSE06 is 4.21 eV.", "In the DFT code's r²SCAN+rVV10, the layer's gap is 3.21 eV with spin–orbit coupling and 3.99 eV without.", "The lowest empty level lies so near the vacuum's that it may be a diffuse state, which spreads out from the layer's faces. Its depth, and so the gap and the affinity, can depend much on the functional.", "The remaining notes are on the crystal's structure and ground state.", "The crystal's structure is within 0.1 Å of space group Cmc2_1."]}, "run_times": {"this_property": ["r²SCAN+rVV10 single point, 9 runs (12 atoms): from 23 s (80 k-points) to 49 s (12 k-points, cell with vacuum) on 4 vCPUs (Intel Xeon), summing to 4.8 min.", "r²SCAN+rVV10 relaxation in a fixed cell, 6 runs (12 atoms): from 27 s (20 k-points, cell with vacuum, 4 steps) to 4.2 min (20 k-points, cell with vacuum, 23 steps) on 16 vCPUs, summing to 10 min.", "r²SCAN+rVV10 single point with band energies, 2 runs (12 atoms, bands at 52 k-points, cell with vacuum): 18 s (16 k-points) and 27 s (20 k-points) on 16 vCPUs.", "r²SCAN+rVV10 single point with band energies, 2 runs (12 atoms, bands at 8 k-points, cell with vacuum): 31 s (16 k-points) and 38 s (20 k-points) on 4 vCPUs (Intel Xeon).", "HSE06 single point with band energies (12 atoms, 12 k-points, bands at 1 k-point, cell with vacuum): 32 s on 16 vCPUs (Intel Xeon).", "HSE06 single point (12 atoms, 36 k-points): 17 s on 16 vCPUs (Intel Xeon).", "r²SCAN+rVV10+SOC single point with band energies, 2 runs (12 atoms, 12 k-points, cell with vacuum): 26 s (bands at 11 k-points) and 49 s (with a search for the band edges over many further k-points) on 16 vCPUs (AMD EPYC).", "Together these used 3.9 vCPU-hours."]}}